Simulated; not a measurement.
{"formula": "Hf2Ru3Ir3", "space_group": "Pmmm", "property": "Bader charges", "method": {"name": "r²SCAN, with Bader's analysis of the density", "program": "our DFT code", "known_error": "In our tests on over 100 crystals, our DFT code's and VASP's mean charges of an element differed by 0.01 e in the median, and by about 0.3 e at most, in perchlorates, where our DFT code's match a calculation with all the electrons."}, "notes": ["Sites are numbered by element in the order of the structure's list, and are given only where an element's atoms differ by 0.05 e or more.", "A Bader charge is not an oxidation state: in a salt it's usually smaller, and in an alloy it also counts how the atoms share the space.", "Our own script averages the atoms' charges, and gives any maximum of the density on a bond between two like atoms of a non-metal or metalloid to those atoms.", "Electrons between the atoms, as in an electride, count as an atom's unless the density has a maximum there.", "The values leave out spin–orbit coupling."], "values": {"mean_charges_e": {"Hf": 1.79, "Ru": -0.31, "Ir": -0.88}, "charges_of_unlike_sites_e": {"Ru1": -0.37, "Ru2": -0.36, "Ru3": -0.22, "Ir1": -0.81, "Ir2": -0.92}, "mean_basin_volumes_Å3": {"Hf": 11.2, "Ru": 15.4, "Ir": 17.7}}, "structure": {"cell": {"a": 3.925, "b": 3.926, "c": 7.899}, "sites": [["Hf", "2q", 0, 0, 0.2505], ["Ru", "1b", 0.5, 0, 0], ["Ru", "1e", 0, 0.5, 0], ["Ru", "1g", 0, 0.5, 0.5], ["Ir", "1d", 0.5, 0, 0.5], ["Ir", "2t", 0.5, 0.5, 0.2497]], "relaxed_in": "r²SCAN", "starting_structure": "a calculated one from the Alexandria database"}, "ground_state": {"method": "r²SCAN", "program": "our DFT code", "energy_above_hull_meV_per_atom": 103, "magnetic_order": "none"}, "run_times": {"this_property": ["Our DFT code, r²SCAN single point with Bader charges (8 atoms, 770 k-points): 60 s on 4 vCPUs (Intel Xeon)."]}}